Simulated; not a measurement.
{"formula": "Na2PdF4", "space_group": "P2_1/c", "property": "large polarons", "method": {"name": "r²SCAN, by Fröhlich's model and Feynman's solution of it, from the band masses, the Born charges and the vibrations at Γ", "program": "dft", "known_error": "In our tests on six simple semiconductors and halides, the electrons' coupling lay within 20% of the value that follows from measurements in five (listed by Devreese, arXiv:cond-mat/0004497) and was half of it in CuCl (whose measured phonon we took from memory), and holes, edges of d or f bands and compounds of Pb, Bi or Po weren't tested."}, "notes": ["Masses are in electron masses, at the polar phonons' energy from each band edge, and α is the Fröhlich coupling. The model leaves out short-range forces, which can trap a carrier whatever its α.", "Here k is in the reciprocal vectors of the cell that is given.", "The remaining notes are on the crystal's structure and ground state.", "In our tests on compounds of Rh, Ir, Pd, Pt or Au with oxygen or a halogen, the gap in r²SCAN was typically 30 to 50% narrower than HSE06's, which may itself be too wide."], "caution": "Some of these results are doubtful; see the notes after them.", "values": {"electron_frohlich_coupling": null, "electron_polaron_binding_meV": null, "electron_polaron_mass_m_e": null, "hole_frohlich_coupling": 10.5, "hole_polaron_binding_meV": null, "hole_polaron_mass_m_e": null, "mean_longitudinal_polar_phonon_meV": 34}, "structure": {"cell": {"a": 3.396, "b": 5.581, "c": 9.929, "beta": 93.99}, "sites": [["Na", "4e", 0.2795, 0.0437, 0.3488], ["Pd", "2a", 0, 0, 0], ["F", "4e", 0.2153, 0.1942, 0.5738], ["F", "4e", 0.2166, 0.6796, 0.661]], "relaxed_in": "r²SCAN", "starting_structure": "a calculated one from the Materials Project"}, "ground_state": {"method": "r²SCAN", "program": "dft", "energy_above_hull_meV_per_atom": 0, "magnetic_order": "none"}, "notes_on_the_results": {"notes": ["ε∞ is 2.35 and ε₀ is 5.32, and 1/ε∞ − 1/ε₀, as a mean over directions, is 0.233. The longitudinal polar modes that screen most lie between 6 and 70 meV. One mean stands for them only roughly.", "Electrons, at the zone-boundary point k = (0, 0.5, 0): their bands are flat in some direction, so they have no mass, and the model doesn't apply.", "Holes, at the zone-boundary point k = (0.5, 0, 0): the conductivity mass is 2.4, and α uses ⟨√m⟩² = 4.2. Summed over the polar modes, α is 10.49, and with a mean phonon of 34 meV the length √(ħ/2mω) is 5.2 Å. The polaron is bound by 495 meV, and its mass is 2800. With the band's anisotropy, the coupling is taken to add to the polaron's mass as α = 16.39 would in a round band. By direction and band, the masses run from about 0.90 to 26 or more, so one mass stands for them only roughly. The polaron's binding and mass count as no value, since so strongly coupled a carrier may well trap itself and hop, which a large polaron's model doesn't describe.", "The remaining notes are on the crystal's structure and ground state.", "One compound that might be among its lowest competing phases, Na₁₇Pd₁₅F₄₈ (from the Materials Project, space group P1, with 160 atoms in its primitive cell), went uncalculated, so the energy above the hull may be too low."]}, "run_times": {"this_property": ["r²SCAN DFPT Γ-point phonons, permittivity and Born charges with their ground state (14 atoms, 84 k-points, further k-points of its own for the field's response): 41 s on 16 vCPUs (AMD EPYC).", "r²SCAN single point with band energies, 2 runs (14 atoms, 48 k-points, bands at 105 k-points): 8 s each on 16 vCPUs (AMD EPYC).", "Together these used 15 vCPU-minutes."]}}